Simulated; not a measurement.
{"formula": "SrNb0.5Ti0.5O3", "space_group": "Pm-3m", "property": "random alloy", "of": {"alloy": "SrNb1-xTixO3", "x": 0.5}, "method": {"name": "r²SCAN on a special quasirandom cell of 80 atoms, at 0 K and without the entropy of mixing", "program": "The DFT code, and icet 4.0 for the arrangement", "known_error": "We have no test on such alloys, and in our tests on eight alloys of two metals, the mixing energy missed the measured or fitted one by 17 meV per atom on average, and by 48 in Cu–Au."}, "notes": ["The distances are means over each shared site's 6 nearest atoms."], "caution": "Some of these results are doubtful; see the notes after them.", "values": {"mixing_energy_meV_per_atom": -18.8, "interaction_parameter_eV_per_shared_site": -0.376, "formation_energy_eV_per_atom": -3.291, "net_spin_moment_μB_per_atom": 0.0, "density_g_per_cm3": 5.47, "volume_Å3_per_atom": 12.51, "volume_above_vegards_law_percent": -0.2, "mean_nearest_neighbour_distances_Å": {"Nb–O": 2.0, "Ti–O": 1.98}}, "structure": {"cell": {"a": 3.97}, "sites": [["Sr", "1a", 0, 0, 0], [{"Nb": 0.5, "Ti": 0.5}, "1b", 0.5, 0.5, 0.5], ["O", "3c", 0, 0.5, 0.5]], "relaxed_in": "r²SCAN", "starting_structure": "one between the relaxed SrNbO3 and SrTiO3, both begun in the structure of SrNbO3, which is a calculated one from the Materials Project"}, "ground_state": {"method": "r²SCAN", "program": "dft", "energy_above_hull_meV_per_atom": 0}, "notes_on_the_results": {"notes": ["The cell has no gap in r²SCAN, so HSE06 wasn't run.", "By a learned potential, SrNbO3 would distort in this structure and gain 7 meV per atom. Its energy and volume leave that out, while the alloy's cell was free to distort, so the mixing energy may be too low, and the departure from Vegard's law may be the distortion's.", "By a learned potential, SrTiO3 would distort in this structure and gain 3 meV per atom. Its energy and volume leave that out, while the alloy's cell was free to distort, so the mixing energy may be too low, and the departure from Vegard's law may be the distortion's.", "Among measured and predicted phases the hull is of Sr3Ti2NbO9 (P-3m1) and Sr3TiNb2O9 (P-3m1), and lies 18 meV per atom below the end members in this structure, from which the mixing energy is taken. The alloy lies below that hull.", "The mixing energy takes the end members on the cell's own k-points, and would be −19.2 meV per atom with them on their usual meshes. In our tests on small cells of metals, the k-points left errors of up to 4 meV per atom in the mixing energy.", "Neither end member was found to have moments, and the cell was started with parallel spins on Nb. Another cell, which was started without spin, gave a mixing energy of −18.8 meV per atom, at x = 0.5. No other start was tried, so a lower state may exist.", "The cell ended with next to no moment.", "The structure is the supercell's average, in SrNbO3's symmetry, and the atoms lie up to 0.29 Å from its sites. A learned potential took the relaxation's first steps, and DFT finished it.", "The formation energy is relative to fcc Sr (ferromagnetic in r²SCAN, unlike the real metal; the moments lower that metal by about 8 meV per Sr atom), bcc Nb, ω-Ti (lower in r²SCAN than its usual form) and O₂ molecules.", "Another structure of this formula, one from Alexandria in space group C2/m, lies 4 meV per atom below the crystal, which counts as a tie, and has nearly the same volume."]}, "run_times": {"this_property": ["r²SCAN single point, 12 runs: from 3 s (5 atoms, 250 k-points, light settings) to 10 s (10 atoms, 216 k-points, spin-polarised, light settings) on 4 vCPUs (AMD EPYC), summing to 62 s.", "r²SCAN relaxation (5 atoms, 9×9×9 k-mesh, 6 steps): 7 s on 4 vCPUs (AMD EPYC).", "r²SCAN single point with band energies (5 atoms, 686 k-points, bands at 140 k-points): 4 s on 4 vCPUs (AMD EPYC).", "The learned potential PET-MAD, first guess at the structure, which DFT may not use (5 atoms): 11 s on 4 vCPUs (AMD EPYC).", "r²SCAN single point, 4 runs (5 atoms): from 5 s to 12 s (both of those: 2,000 k-points) on 4 vCPUs, summing to 35 s.", "r²SCAN single point, 2 runs (80 atoms, 5×5×5 k-mesh): 6.6 to 9.6 min each on 16 vCPUs (Intel Xeon).", "r²SCAN relaxation (5 atoms, 128 k-points, 6 steps): 7 s on 4 vCPUs (Intel Xeon).", "r²SCAN relaxation, 3 runs (80 atoms, 48 k-points, 5 steps): from 6.0 min to 21 min (spin-polarised) on 16 vCPUs (Intel Xeon), summing to 39 min.", "r²SCAN single point with band energies, 2 runs (5 atoms, 128 k-points): 5 s (bands at 44 k-points) and 7 s (bands at 4 k-points) on 4 vCPUs (Intel Xeon).", "The learned potential PET-OMat, relaxations of the shaken end members, with the choice of their supercell (80 atoms): 59 s on 4 vCPUs (Intel Xeon).", "icet and the learned potential PET-OMat, search for a special quasirandom structure, and its relaxation to start DFT from (80 atoms): 33 s on 4 vCPUs (Intel Xeon).", "Together these used 15 vCPU-hours.", "Its runs, timed or not, include those on its pure end members."]}}